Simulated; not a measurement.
{"formula": "KHfS2F", "space_group": "P2_1/m", "property": "point defect", "of": {"defect": "Cl on S's site", "site": ["S", "2e", 0.657, 0.25, 0.3662]}, "method": {"name": "r²SCAN supercell at one k-point, searched from several starting structures in PBEsol, corrected for its size, and set against HSE06's band edges", "program": "VASP 6.6.1, with our DFT code for the band edges and the permittivity, and pydefect 0.10.1 for the correction"}, "notes": ["The remaining notes are on the crystal's structure and ground state.", "The gap in r²SCAN is typically 20 to 30% too narrow, by our tests."], "caution": "Some of these results are doubtful; see the notes after them.", "structure": {"cell": {"a": 7.565, "b": 3.702, "c": 8.61, "beta": 107.87}, "sites": [["K", "2e", 0.203, 0.25, 0.3039], ["Hf", "2e", 0.3259, 0.25, 0.8231], ["S", "2e", 0.657, 0.25, 0.3662], ["S", "2e", 0.6822, 0.25, 0.9657], ["F", "2e", 0.0506, 0.25, 0.7591]], "relaxed_in": "r²SCAN", "starting_structure": "a guess, made by putting other elements into another crystal's structure, and relaxing or resizing it with learned potentials"}, "values": {"host_band_gap_eV": 2.75, "stable_charges": [1, 0], "transition_levels": [{"charges": "+1/0", "above_valence_band_eV": 2.67, "below_conduction_band_eV": 0.08, "kind": "shallow donor"}], "formation_energy_with_fermi_level_at_valence_band_top_eV": {"+1": -1.87, "0": 0.8}, "formation_energy_with_fermi_level_in_mid_gap_eV": -0.5, "growth_for_these_energies": {"favours_the_defect": "most", "chemical_potentials_from_elements_at_0_K_eV": {"Cl": -2.85, "S": -2.15}, "in_equilibrium_with": ["solid KHfF₅ (structure by analogy)", "solid KCl from the Materials Project", "solid KHf₂S₄ (structure by analogy)"]}}, "ground_state": {"method": "r²SCAN", "program": "our DFT code", "energy_above_hull_meV_per_atom": 0, "magnetic_order": "none"}, "notes_on_the_results": {"notes": ["Charges from +1 to −1 were calculated, in a supercell of 50 atoms whose images lie 10.3 Å apart. There, at one mean-value k-point, away from Γ, VASP relaxed ten defect structures with PBEsol, and then, with r²SCAN, the best at each charge that the defect held. A relaxation stops, often at its first step in the second functional, once it is predicted to gain under 4 meV more in the first or 8 meV in the second, and that gain is counted. One that runs out of steps may have up to 50 meV left. The size correction (after Kumagai and Oba) uses a static permittivity of 6 to 27 by axis. Of two sites it is on the one that is lowest at a charge of +1, by 0.28 eV in PBEsol. Its other charges were started only there, and on another site its levels may differ.", "Aligned by the mean electrostatic potential, HSE06's valence-band top lies 0.34 eV below r²SCAN's, and its conduction-band bottom 0.20 eV above r²SCAN's, whose gap is 2.21 eV with the supercell's settings. These values leave out spin–orbit coupling, which hardly changes the ground state's gap. Unless it is said below, a deep level stays put while those edges move, so its depth changes by that edge's shift.", "The level (+1/0) is shallow: no deeper state of its electron was found by a search that began in PBEsol, and a hydrogen-like model with a calculated band mass of 0.74 free-electron masses binds it by roughly 0.082 eV.", "At a charge of +1, it has 2 Hf at 2.68 Å, 2 F at 3.21 Å and 3 K at 3.29 to 3.33 Å, where S had 2 Hf at 2.50 Å, 3 K at 3.28 to 3.31 Å and 2 F at 3.31 Å.", "At a charge of −1 the extra electrons spread widely from each of the search's usual starting structures that settled in PBEsol, whose conduction band lies too low. So three distorted starting structures were relaxed again at a k-point where that band lies 0.23 eV higher. None gave a settled structure with those electrons localised in the gap. A DX centre isn't ruled out.", "Cl₂ and F₂ are taken as no richer than at 1000 K and 1 bar, and all else is at 0 K. With the Fermi level less than 1.87 eV above the valence-band top its energy is below zero, so it would form until it had pushed the Fermi level back.", "Only the nearest neighbours are listed, so longer bonds may be left out. HSE06 often makes so wide a gap too narrow, by a few tenths of an eV or, in the widest, by over 2 eV, so levels may lie further from one edge or both than is given, and one just inside the true gap may be missed. The edges' error also passes into the formation energies of charged states, and of those with a shallow or localised carrier."], "on_the_method": {"known_error": "Twenty donors' levels were 0.15 eV from measured ones on average, but the seven deeper than 0.1 eV were 0.4 off and the worst 1.4; formation energies were 0.5 eV off for Schottky and Frenkel pairs, nearly all in halides, and a like calculation of neutral oxygen vacancies was 0.8 eV off."}}, "run_times": {"this_property": ["Our DFT code, r²SCAN single point (10 atoms, 36 k-points): 15 s on 4 vCPUs (Intel Xeon).", "Our DFT code, HSE06 single point with band energies (10 atoms, 48 k-points, bands at 2 k-points): 1.9 min on 16 vCPUs (Intel Xeon).", "Our DFT code, r²SCAN single point with band energies (10 atoms, 80 k-points, bands at 4 k-points): 20 s on 4 vCPUs (Intel Xeon).", "Our DFT code, r²SCAN DFPT Γ-point phonons, permittivity and Born charges with their ground state (10 atoms, 72 k-points, further k-points of its own for the field's response): 42 s on 16 vCPUs (AMD EPYC).", "pydefect, finite-size charge corrections, 9 runs: 2 s each on 4 vCPUs (Intel Xeon), summing to 18 s.", "Its runs, timed or not, include those on the perfect crystal, and any on an element, but not those behind its hull of competing phases."]}}